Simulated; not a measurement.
{"formula": "Lu2S3", "space_group": "R-3c", "property": "Bader charges", "method": {"name": "r²SCAN, with Bader's analysis of the density", "program": "our DFT code", "known_error": "In our tests on over 100 crystals, our DFT code's and VASP's mean charges of an element differed by 0.01 e in the median, and by about 0.3 e at most, in perchlorates, where our DFT code's match a calculation with all the electrons."}, "notes": ["A Bader charge is not an oxidation state: in a salt it's usually smaller, and in an alloy it also counts how the atoms share the space.", "Our own script averages the atoms' charges, and gives any maximum of the density on a bond between two like atoms of a non-metal or metalloid to those atoms.", "The remaining notes are on the crystal's structure and ground state.", "A real form can lie above another if it is made at high pressure or temperature. DFT can also misrank two forms, as r²SCAN puts rutile above anatase, and hcp Co above bcc.", "The gap in r²SCAN is typically 20 to 30% too narrow, by our tests."], "values": {"mean_charges_e": {"Lu": 2.02, "S": -1.35}, "mean_basin_volumes_Å3": {"Lu": 14.0, "S": 30.1}}, "structure": {"cell": {"a": 6.715, "c": 18.195}, "sites": [["Lu", "12c", 0, 0, 0.1512], ["S", "18e", 0.3045, 0, 0.25]], "relaxed_in": "r²SCAN", "starting_structure": "a calculated one from the Materials Project"}, "ground_state": {"method": "r²SCAN", "program": "our DFT code", "energy_above_hull_meV_per_atom": 16, "magnetic_order": "none"}, "notes_on_the_results": {"notes": ["The remaining notes are on the crystal's structure and ground state.", "The crystal lies 16 meV per atom above another structure of this formula, one built by analogy with a form of Sc₂S₃, in space group Fddd."]}, "run_times": {"this_property": ["Our DFT code, r²SCAN single point with Bader charges (10 atoms, 196 k-points): 18 s on 4 vCPUs (AMD EPYC)."]}}